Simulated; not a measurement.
{"formula": "Ba3PN", "space_group": "P6_3/mmc", "property": "spin–orbit splittings at the band edges", "method": {"name": "r²SCAN with spin–orbit coupling", "program": "dft", "known_error": "In our tests on 11 semiconductors with no atom heavier than tellurium, r²SCAN's split-off energies were typically 5% under the measured ones (in Carrier and Wei, arXiv:cond-mat/0403409), while its gaps are usually too narrow, and its spin splittings have had only one test against measurement (Sakano et al., arXiv:1205.3005)."}, "notes": ["The bands, and so the gap, were made self-consistent with spin–orbit coupling, with no atom moved.", "The crystal has an inversion, which with time reversal keeps every level twofold, so no band's spins are split."], "caution": "The crystal's structure or ground state is in some doubt; see the notes after the results.", "structure": {"cell": {"a": 7.184, "c": 6.465}, "sites": [["Ba", "6h", 0.8336, 0.6672, 0.25], ["P", "2c", "1/3", "2/3", 0.25], ["N", "2a", 0, 0, 0]], "relaxed_in": "r²SCAN+rVV10", "starting_structure": "a calculated one from the Alexandria database"}, "values": {"r²SCAN_gap_without_the_coupling_eV": 1.08, "r²SCAN_gap_with_the_coupling_eV": 1.07, "valence_top_at": "Γ", "conduction_bottom_at": "Γ", "valence_split_off_energy_eV": 0.11, "valence_spin_splitting_meV": 0, "valence_spin_splitting_coefficient_α_eV_Å": 0, "conduction_spin_splitting_meV": 0, "conduction_spin_splitting_coefficient_α_eV_Å": 0}, "ground_state": {"method": "r²SCAN+rVV10", "program": "dft", "energy_above_hull_meV_per_atom": 14, "magnetic_order": "none"}, "notes_on_the_results": {"notes": ["Without the coupling, the valence edge at Γ has three levels within 222 meV. With it, the second pair of levels there lies 196 meV lower than the first, and the third 282 meV lower. That fits one threefold level which the crystal field has split, with a split-off energy of 114 meV, though the levels' orbitals weren't examined.", "Without the coupling, the conduction edge isn't a threefold level that lies clear of the other bands, so it gets no split-off energy.", "The remaining notes are on the crystal's structure and ground state.", "The crystal lies 14 meV per atom above another structure of this formula, one from our own calculations in space group P2_1/c.", "At its size, the gap in r²SCAN+rVV10 is typically 20 to 40% too narrow, by our tests, and can be under half the real one."]}, "run_times": {"this_property": ["r²SCAN single point, 2 runs (10 atoms): 8 s (4×4×4 k-mesh) and 10 s (162 k-points) on 4 vCPUs (AMD EPYC).", "r²SCAN single point with band energies, 2 runs (10 atoms, 4×4×4 k-mesh): 8 s (bands at 3 k-points) and 12 s (bands at 40 k-points) on 4 vCPUs (AMD EPYC).", "r²SCAN+SOC single point with band energies (10 atoms, 4×4×4 k-mesh, with a search for the band edges over many further k-points): 15 s on 16 vCPUs (AMD EPYC).", "Together these used 6.5 vCPU-minutes."]}}